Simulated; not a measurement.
{"subject": "4H-SiC with Be on 2.78% of the Si sites (1.3×10²¹ cm⁻³)", "series": ["Dopants on 2.78% of the Si sites of 4H-SiC (1.3×10²¹ cm⁻³)", "Be on Si in 4H-SiC"], "host": {"name": "4H-SiC", "space_group": "P6_3mc", "conventional_vectors_ang": {"a": [1.539, -2.665, 0.0], "b": [-3.078, 0.0, 0.0], "c": [0.0, 0.0, -10.077]}, "about": "Its lattice was relaxed beforehand in our DFT code, with r²SCAN.", "conduction_edge_at": "M", "valence_edge_at": "Γ"}, "cell": {"about": "One neutral dopant in a periodic cell with the undoped lattice, so the dopants form an ordered array, all of them substitutional, with no pairs, clusters or compensating defects. It doesn't show whether so much can be dissolved, or how much of it would be active in a real sample. In particular, one neutral dopant can't form a negative DX centre by taking another's electron.", "formula": "Si35C36Be", "nearest_dopants_apart_ang": 9.2, "vectors_ang": [[9.233, 0.0, 0.0], [-4.617, 7.996, 0.0], [0.0, 0.0, 10.077]]}, "structure": {"method": "r²SCAN in VASP 6.6.1 (our patched build), on a k-mesh of 3×3×3, through Γ, with our own optimiser. PBEsol first relaxed 12 starts with no symmetry in a cell of 72 atoms: the dopant on each of the 2 distinct sites, and on the best one or two, with its neighbours moved out or in, with a bond broken in either of two ways, and shaken. r²SCAN then relaxed the lowest few there, each with the symmetry that it nearly had, and the best once more with no symmetry and a bond stretched. A form with less symmetry is taken only if it's lower by about 0.03 eV. In r²SCAN, a dopant whose valence differs from the replaced atom's began with a moment, and unless one is given lost it, or was lower without it. A hybrid's own relaxation, which wasn't run, might trap a carrier that this leaves free. On a k-mesh of 6×6×6, shifted off Γ, the best form's forces were large, so it was relaxed again there. The other forms' energies are from before that, on the first mesh.", "site": "Si 2b, beside 4 C (hexagonal)", "point_group": "3m", "keeps_the_site's_symmetry": true, "dopant's_move_ang": 0.09, "bonds_ang": ["C 1.802", "C 1.957", "C 1.957", "C 1.957"], "moment_bohr_magnetons": 0.47, "the_replaced_atom's_bonds_ang": ["C 1.886", "C 1.886", "C 1.886", "C 1.895"], "atoms_near_the_dopant_ang": ["Be 0.000 0.000 0.000", "C 0.000 0.000 1.801", "C 1.569 0.906 -0.740", "C -1.569 0.906 -0.740", "C 0.000 -1.811 -0.740", "Si 1.516 0.875 2.418", "Si -1.516 0.875 2.418", "Si 0.000 -1.751 2.418", "Si -1.521 2.647 -0.080", "Si 1.532 -2.641 -0.080", "Si 3.053 -0.006 -0.080", "Si 1.521 2.647 -0.080", "Si -3.053 -0.006 -0.080", "Si -1.532 -2.641 -0.080", "Si 1.530 0.884 -2.593", "Si -1.531 0.884 -2.593", "Si 0.000 -1.767 -2.593", "C -1.537 2.666 1.807", "C 1.540 -2.664 1.807", "C 3.077 -0.002 1.807", "C 1.537 2.666 1.807", "C -3.077 -0.002 1.807", "C -1.540 -2.664 1.807", "C 0.000 3.557 -0.721", "C 3.080 -1.778 -0.721", "C -3.080 -1.778 -0.721", "C 1.540 -0.889 -3.236", "C 0.000 1.778 -3.236", "C -1.540 -0.889 -3.236"], "other_forms": [{"energy_over_it_eV": 0.05, "site": "Si 2a, beside 4 C (quasi-cubic)", "point_group": "3m", "keeps_the_site's_symmetry": true, "dopant's_move_ang": 0.08, "bonds_ang": ["C 1.812", "C 1.947", "C 1.947", "C 1.947"]}], "notes": ["Another site or form lies close, and the other methods might prefer it."]}, "lattice_strain": {"method": "r²SCAN in VASP 6.6.1 (our patched build): the doped cell's stress, less the undoped cell's and corrected for the plane waves' cutoff and the forces left on its atoms, over the host's stiffness. This is the strain that would free the cell, to first order, averaged over the dopant's orientations. It includes the free carriers' own effect. The bands below are at the undoped lattice, and the gap's further change is the undoped host's under this strain, in r²SCAN.", "known_error": "Against measured lattices, for 17 dopants in Si, Ge, diamond, GaAs, GaSb and two oxides, the median error in the strain over the dopants' density was 0.25 Å³, or 9%, with every sign right, which passed our check. In those oxides, Nb's in SrTiO₃ was 1% too large, and Sn's in In₂O₃ 37% too small. It has no layered host.", "mean_linear_strain_percent": -0.041, "by_axis_percent": {"across c": -0.117, "along c": 0.111}, "linear_strain_over_the_dopants'_density_ang3": -0.3, "gap's_further_change_eV": -0.014}, "bands": {"method": "Each method is a self-consistent run in VASP 6.6.1 (our patched build) on the structure above, with a Gaussian smearing of 0.08 eV and no spin–orbit coupling. Our own script unfolds its orbitals by projecting them on the host's Bloch states. A doped cell's band edge is where most of the weight of the host's edge state has gone, so the dopant's own states may lie in the gap beyond it. Where the dopant splits degenerate states, an edge or valley is the mean of those that fold onto one k-point of the cell. Changes are from the same cell with no dopant, and an edge's own shift is against the mean potential at the cores of the host's atoms beyond the dopant's neighbours. A share on an atom is that of the weight within all the atoms' spheres. Carriers count as free where over half of their orbital (or 35%, if that gives a whole number of them) lies on the host's few states nearest the edge, or nearly all on its nearest dozen, and the edge itself holds some. Two filled orbitals that share one such state evenly count as one. The plane waves reach 430 eV, with the PAW files Be_GW, C_GW and Si_GW. The undoped host's Fermi surface for that many carriers comes from fine k-meshes of its primitive cell, in the same method, at 0 K, and gives the rigid bands' values. The unfolded band's shift and slope at 4 pairs of k-points then give the values with the dopant, and those with the same carriers in a uniform background in its place. Those points lie away from the array's Bragg planes, on HSE06's surface for the nearest of 0.5, 1, 2 or 3 carriers in the cell. An ordered array also slows an orbital just by mixing in the host's states that it folds nearby, as a random alloy wouldn't. So the slope is divided by that which the same mixture of up to 14 of the nearest would have in the rigid bands. The Fermi level and the edges keep the array's repulsion between those states, except among nearly level ones, whose mean is taken. The optical mass is ne²/ε₀ωp², with ωp unscreened, so a measured plasma edge lies lower by about √ε∞. It has no enhancement by phonons. None of these functionals has the carriers' dynamical screening, which narrows a real doped crystal's gap, and only the hybrid has part of their exchange. Levels are from the doped cell's valence edge, and their ranges are over the k-points that were run. The dopant's own are the states with over a quarter of their weight on it, within the energies that were looked at. For these levels, an edge that isn't well defined is taken as the undoped cell's, aligned by the potential at the cores, or, in a cell with no free carriers or partly filled band, as its lowest empty level, if that is higher.", "known_error": "The masses missed our check against measured plasma energies: for 10 pairs of host and dopant, HSE06's median error was 32%, and the meta-GGAs' 19 to 34%. In HSE06, Mo in In₂O₃ got no mass, and counts as a miss. P in Ge was within 1%, Sn in In₂O₃ about 10% too light, C in GaAs 45% too heavy, and Nb in SrTiO₃ 65% too light. Two labs' masses for Al in ZnO themselves differ by a factor of 1.8. The rise of the absorption edge, or of the Fermi level over the valence edge, missed our check: for 10 donors in oxides and GaN, HSE06's was always above the measured one, by a median of 0.24 eV, or 82%, and the meta-GGAs' by 0.23 to 0.29 eV. It had the right order in 39 of the 41 pairs of one lab's samples that differ by over 0.05 eV. The gap's narrowing by carriers missed our check: for Si in β-Ga₂O₃ and Zn in GaAs, HSE06 gave only about 12% of that inferred from measurements, and the meta-GGAs about 5%. Which of a dopant's carriers are bound, and its own levels, weren't checked against measurements, and one dopant in a cell can't be a mixture of charge states. Mo on 6.25% of In₂O₃'s In sites has no free electrons here in HSE06, though measured Mo-doped films have 2 to 5×10²⁰ cm⁻³. In our tests on F in ZnO and Al in Si, a cutoff of 620 eV with finer grids moved the meta-GGAs' change of gap, Fermi level and mass by at most 1%. For Al in 54 atoms of Si, a finer k-mesh moved HSE06's by 3%, 1% and under 1%. The array's shape matters. For 147 dopants in two shapes of cell, scaled to one concentration, r²SCAN's change of gap differed by a median of 0.012 eV (28% of it), and for one in ten by over 0.04 eV, or more than its own size. Between two shapes of cell, for 120 donors and acceptors in r²SCAN, the dopant's effect on the Fermi level differed by a median of 0.006 eV (2% of its depth), and for one in ten by over 0.04 eV (9%). Its effect on the mass differed by under 4% of the mass for nine in ten.", "HSE06, a screened hybrid": {"k_mesh": "2×2×2, shifted off Γ", "spin": "It was started with a moment, and the array's moments are all parallel. An edge's level is the two spins' mean.", "outcome": "The dopant mixes so strongly with the host's valence band that its holes are neither clearly free nor clearly bound, so they are given no number, Fermi level or mass.", "moment_bohr_magnetons": {"in_the_dopant's_sphere": 0.04, "in_its_neighbours'": 0.25}, "undoped_gap_eV": 3.137, "conduction_edge": {"shift_eV": 0.131, "weight_kept_percent": 99, "on_the_dopant_percent": 0.2, "split_in_the_minority_spin_between": [{"shift_eV": 0.105, "weight_percent": 85}, {"shift_eV": 0.304, "weight_percent": 14}], "minority_spin_over_majority_eV": 0.005}, "valence_edge": {"note": "It isn't well defined, since the dopant spreads its weight over levels that lie well apart.", "split_in_the_minority_spin_between": [{"shift_eV": -0.195, "weight_percent": 53}, {"shift_eV": 0.681, "weight_percent": 45}]}, "impurity_bands_in_the_gap": [{"spin": "majority", "mean_eV": 0.1, "range_eV": [0.0, 0.3], "filled_percent": 50, "on_the_dopant_percent": 4, "on_its_neighbours_percent": 30, "can_hold_electrons": 1}, {"spin": "minority", "mean_eV": 0.53, "range_eV": [0.45, 0.68], "filled_percent": 0, "on_the_dopant_percent": 8, "on_its_neighbours_percent": 41, "can_hold_electrons": 1}], "energies_looked_at_eV": [-1.0, 6.6]}, "r²SCAN, a meta-GGA": {"k_mesh": "6×6×6, shifted off Γ", "spin": "It was started with a moment, and the array's moments are all parallel. An edge's level is the two spins' mean.", "outcome": "Each dopant gives 2 free holes to the host's valence band, or 2.7×10²¹ cm⁻³.", "moment_bohr_magnetons": {"in_the_dopant's_sphere": 0.03, "in_its_neighbours'": 0.19}, "undoped_gap_eV": 2.605, "gap_change_eV": -0.161, "conduction_edge": {"shift_eV": 0.136, "weight_kept_percent": 99, "on_the_dopant_percent": 0.2, "split_in_the_minority_spin_between": [{"shift_eV": 0.1, "weight_percent": 82}, {"shift_eV": 0.329, "weight_percent": 17}], "minority_spin_over_majority_eV": 0.006}, "valence_edge": {"shift_eV": 0.297, "weight_kept_percent": 58, "on_the_dopant_percent": 4.4, "split_in_the_minority_spin_between": [{"shift_eV": -0.232, "weight_percent": 41}, {"shift_eV": 0.376, "weight_percent": 58}], "minority_spin_over_majority_eV": 0.157}, "free_holes": {"undoped_in_a_uniform_background": {"gap_change_eV": 0.066, "fermi_level_below_the_valence_edge_eV": 0.307, "optical_mass_in_electron_masses": 1.12, "unscreened_plasma_energy_eV": 1.82}, "undoped_with_rigid_bands": {"fermi_level_below_the_valence_edge_eV": 0.31, "optical_mass_in_electron_masses": 1.11, "optical_mass_by_axis": {"across c": 1.15, "along c": 1.05}, "unscreened_plasma_energy_eV": 1.82, "states_at_the_fermi_level_per_eV_cm3": 1.4e+22}, "rigid_bands'_change_with_spin_orbit_coupling": {"fermi_level's_depth_eV": 0.004, "optical_mass_percent": 0}}, "notes": ["We couldn't follow the unfolded band at the sampled k-points, where the dopant mixes strongly with it or another band crosses it, so it's given no Fermi level or mass."]}, "TASK, a meta-GGA made for band gaps": {"k_mesh": "6×6×6, shifted off Γ", "spin": "It was started with a moment, and the array's moments are all parallel. An edge's level is the two spins' mean.", "outcome": "Each dopant gives 2 free holes to the host's valence band, or 2.7×10²¹ cm⁻³.", "moment_bohr_magnetons": {"in_the_dopant's_sphere": 0.02, "in_its_neighbours'": 0.17}, "undoped_gap_eV": 2.955, "gap_change_eV": -0.166, "conduction_edge": {"shift_eV": 0.14, "weight_kept_percent": 99, "on_the_dopant_percent": 0.2, "split_in_the_minority_spin_between": [{"shift_eV": 0.111, "weight_percent": 89}, {"shift_eV": 0.403, "weight_percent": 10}], "minority_spin_over_majority_eV": 0.004}, "valence_edge": {"shift_eV": 0.305, "weight_kept_percent": 60, "on_the_dopant_percent": 3.9, "split_in_the_minority_spin_between": [{"shift_eV": -0.252, "weight_percent": 39}, {"shift_eV": 0.374, "weight_percent": 60}], "minority_spin_over_majority_eV": 0.137}, "free_holes": {"undoped_in_a_uniform_background": {"gap_change_eV": 0.07, "fermi_level_below_the_valence_edge_eV": 0.319, "optical_mass_in_electron_masses": 1.07, "unscreened_plasma_energy_eV": 1.86}, "undoped_with_rigid_bands": {"fermi_level_below_the_valence_edge_eV": 0.321, "optical_mass_in_electron_masses": 1.06, "optical_mass_by_axis": {"across c": 1.1, "along c": 0.985}, "unscreened_plasma_energy_eV": 1.87, "states_at_the_fermi_level_per_eV_cm3": 1.3e+22}}, "notes": ["We couldn't follow the unfolded band at the sampled k-points, where the dopant mixes strongly with it or another band crosses it, so it's given no Fermi level or mass."]}, "LAK, a meta-GGA made for gaps and bonding": {"k_mesh": "6×6×6, shifted off Γ", "spin": "It was started with a moment, and the array's moments are all parallel. An edge's level is the two spins' mean.", "outcome": "Each dopant gives 2 free holes to the host's valence band, or 2.7×10²¹ cm⁻³.", "moment_bohr_magnetons": {"in_the_dopant's_sphere": 0.03, "in_its_neighbours'": 0.18}, "undoped_gap_eV": 3.008, "gap_change_eV": -0.178, "conduction_edge": {"shift_eV": 0.133, "weight_kept_percent": 99, "on_the_dopant_percent": 0.2, "split_in_the_minority_spin_between": [{"shift_eV": 0.1, "weight_percent": 84}, {"shift_eV": 0.323, "weight_percent": 15}], "minority_spin_over_majority_eV": 0.003}, "valence_edge": {"shift_eV": 0.312, "weight_kept_percent": 58, "on_the_dopant_percent": 4.7, "split_in_the_minority_spin_between": [{"shift_eV": -0.235, "weight_percent": 41}, {"shift_eV": 0.386, "weight_percent": 58}], "minority_spin_over_majority_eV": 0.15}, "free_holes": {"undoped_in_a_uniform_background": {"gap_change_eV": 0.068, "fermi_level_below_the_valence_edge_eV": 0.312, "optical_mass_in_electron_masses": 1.11, "unscreened_plasma_energy_eV": 1.82}, "undoped_with_rigid_bands": {"fermi_level_below_the_valence_edge_eV": 0.314, "optical_mass_in_electron_masses": 1.11, "optical_mass_by_axis": {"across c": 1.15, "along c": 1.03}, "unscreened_plasma_energy_eV": 1.83, "states_at_the_fermi_level_per_eV_cm3": 1.3e+22}}, "notes": ["We couldn't follow the unfolded band at the sampled k-points, where the dopant mixes strongly with it or another band crosses it, so it's given no Fermi level or mass."]}}, "run_times": ["PBEsol relaxation of a doped cell in VASP, 12 runs (72 atoms): 221 to 450 s each on 8 vCPUs (AMD EPYC, Intel Xeon).", "r²SCAN relaxation of a doped cell in VASP, 5 runs (72 atoms): 522 to 2,464 s each on 32 vCPUs (AMD EPYC).", "r²SCAN bands of the doped cell in VASP, 2 runs (72 atoms): 627 to 1,737 s each on 32 vCPUs (AMD EPYC, Intel Xeon).", "r²SCAN stress of the doped cell in VASP, 2 runs (72 atoms): 1,937 to 2,233 s each on 32 vCPUs (AMD EPYC).", "r²SCAN stress of the undoped cell in VASP (72 atoms): 927 s on 32 vCPUs (AMD EPYC).", "r²SCAN bands of the undoped cell in VASP (72 atoms): 573 s on 32 vCPUs (AMD EPYC).", "r²SCAN bands of the undoped cell with carriers in a uniform background in VASP (72 atoms): 573 s on 32 vCPUs (AMD EPYC).", "TASK bands of the doped cell in VASP (72 atoms): 989 s on 32 vCPUs (Intel Xeon).", "TASK bands of the undoped cell in VASP (72 atoms): 448 s on 32 vCPUs (AMD EPYC).", "TASK bands of the undoped cell with carriers in a uniform background in VASP (72 atoms): 389 s on 32 vCPUs (Intel Xeon).", "LAK bands of the doped cell in VASP (72 atoms): 1,219 s on 32 vCPUs (AMD EPYC).", "LAK bands of the undoped cell in VASP (72 atoms): 315 s on 32 vCPUs (AMD EPYC).", "LAK bands of the undoped cell with carriers in a uniform background in VASP (72 atoms): 475 s on 32 vCPUs (AMD EPYC).", "HSE06 bands of the doped cell in VASP (72 atoms): 4,108 s on 32 vCPUs (AMD EPYC).", "HSE06 bands of the undoped cell in VASP (72 atoms): 2,053 s on 32 vCPUs (AMD EPYC).", "HSE06 bands of the undoped cell with carriers in a uniform background in VASP (72 atoms): 1,321 s on 32 vCPUs (AMD EPYC)."]}